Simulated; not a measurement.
{"formula": "Ba2NiSn3", "space_group": "Fmmm", "property": "optical response and colour of a metal", "method": {"name": "r²SCAN", "program": "dft", "known_error": "In our tests on 21 metals, its reflectance near 633 nm missed the measured one by 4 percentage points in the median, but by 19 to 28 in copper, TiN and AuAl₂, and in an earlier test by 38 in VN."}, "notes": ["The spectrum is that of independent particles, without local fields or spin–orbit coupling. The free electrons' damping isn't calculated, but taken as 0.1 eV. The transitions between bands are smeared by 0.1 eV, and their lifetimes, which would smooth peaks and dips, are left out.", "A reflectance is a flat surface's at normal incidence, and the colour is that of its mirror reflection in daylight. They and ε are means over polarisations. The film is free-standing and has that mean ε, and the sunlight is AM1.5G. The sphere is far smaller than the wavelength, and a value for a range is a mean over photon energy.", "The lowest plasmon is taken as the first energy at which ε₁ rises through zero with an ε₂ under 2, or under 5 if that zero is sharp. The strongest peak of energy loss can lie far higher. Over 8 eV ε₁ often grazes zero, so the plasmon can be many eV wide, and another zero could have counted. Its energy hasn't been tested against measurement."], "structure": {"cell": {"a": 9.296, "b": 10.347, "c": 16.181}, "sites": [["Ba", "8f", 0.25, 0.25, 0.25], ["Ba", "8h", 0, 0.258, 0], ["Ni", "8i", 0, 0, 0.1684], ["Sn", "8i", 0, 0, 0.322], ["Sn", "16n", 0.2289, 0, 0.0892]], "relaxed_in": "r²SCAN", "starting_structure": "a guess, made by putting other elements into a known structure and scaling its cell"}, "values": {"unscreened_plasma_energy_of_free_electrons_eV": 2.57, "least_unscreened_plasma_energy_over_polarisations_eV": 1.37, "polarisation_of_plasmon_and_onset": "along c", "lowest_plasmon_eV": 10.41, "interband_onset_eV": null, "reflectance_percent": {"450 nm": 39, "550 nm": 41, "633 nm": 40, "650 nm": 40}, "permittivity_at_633_nm": {"ε1": 4.5, "ε2": 11}, "interband_ε2": {"0.5 eV": 31, "0.75 eV": 28, "1 eV": 20, "1.25 eV": 14, "1.5 eV": 11, "2 eV": 11, "3 eV": 9.3, "5 eV": 6.3}, "colour_CIELAB": {"L*": 70, "a*": -1, "b*": 1, "C*": 2}, "sunlight_absorbed_by_an_opaque_piece_percent": 56, "daylight_through_a_10_nm_film_percent": 37, "width_of_hyperbolic_range_eV": 0.0, "absorption_of_a_small_sphere_in_water_um2_per_um3": {"400 to 700 nm": 17, "700 to 1350 nm": 7.1}, "mean_interband_ε2_from_800_to_2500_nm": 20}, "ground_state": {"method": "r²SCAN", "program": "dft", "energy_above_hull_meV_per_atom": 65, "magnetic_order": "none"}, "notes_on_the_results": {"notes": ["The free electrons' plasma energy is 2.57 eV (2.9 along a, 1.4 along b and 3.1 along c). The plasmon is given for light polarised along c, where the crystal conducts best. That polarisation's ε₁ first rises through zero at 1.60 eV, but with an ε₂ of 13 that is too damped to count as a plasmon. The lowest zero that is sharp, or has little loss, is the plasmon at 10.41 eV.", "For light polarised along c, the ε₂ of the transitions between bands is already over 1 at 0.3 eV, the lowest energy that is looked at, so no onset is given. A clear window, in which it stays under 1 just above the plasmon, is looked for only where the plasmon lies under 5 eV.", "At 633 nm, by axis, ε is 1.8 + 12i along a, 9.1 + 7.6i along b and 2.7 + 14i along c. Depending on the polarisation, it reflects 42% along a, 33% along b and 44% along c, a contrast of 11 points.", "The absorption of a small sphere of it in water has no strong, clear peak between 0.5 and 5 eV, but rises to 75 μm² per μm³ by 5 eV. The sphere's plasmon needs ε₁ near −3.5 and a small ε₂.", "From 3.55 eV to 5.80 eV, ε₁ is negative for one polarisation and positive for another, and that is the widest of several such stretches. But to count as hyperbolic it has to be larger in size than ε₂ in both, and no such range is 0.05 eV wide. Within that stretch it comes nearest at 4.04 eV, where ε is −2.3 + 7.8i along a, 5.2 + 7.5i along b and −2.7 + 7.9i along c."]}, "run_times": {"this_property": ["r²SCAN single point with independent-particle optics (12 atoms, 189 k-points, 215 bands, k·p interpolation between the k-points): 6.2 min on 4 vCPUs (Intel Xeon)."]}}